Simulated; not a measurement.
{"formula": "K5Na3Mo4O16", "space_group": "P1", "property": "point defect", "of": {"defect": "Nb on Mo's site", "site": ["Mo", "1a", 0.0089, 1.0139, 0.7227]}, "method": {"name": "r²SCAN supercell at one k-point, searched from several starting structures in PBEsol, relaxed in VASP, given its energies by single points in our DFT code, corrected for its size, and set against HSE06's band edges", "program": "VASP 6.6.1 for the supercells' structures, with our DFT code for their energies, our DFT code for the band edges and the permittivity, and pydefect 0.10.1 for the correction", "known_error": "Twenty-four acceptors' levels were 0.26 eV from measured ones on average, and mostly too deep; formation energies were 0.5 eV off for Schottky and Frenkel pairs, nearly all in halides, and a like calculation of neutral oxygen vacancies was 0.8 eV off. All those tests but the oxygen vacancies' had VASP's energies for the supercells, and not our DFT code's. The cells weren't relaxed again in our DFT code, which would usually change the energies only slightly. A capture's relaxation and emission peak are more sensitive to that."}, "notes": ["Where Nb has a partly filled d or f shell, its levels are less sure, since r²SCAN misplaces such a shell.", "This Nb has no valence electron left to give once the defect's charge is −1, so at +1 the further holes are on the host's atoms. Only the nearest neighbours are listed, so longer bonds may be left out. In such a compound of Mo, HSE06's gap may be too wide as well as too narrow, and the levels' depths err with it. The edges' error also passes into the formation energies of charged states, and of those with a shallow or localised carrier.", "The remaining notes are on the crystal's structure and ground state.", "In a wide-gap oxide of Ti, V, Nb, Ta, Mo or W, the gap in r²SCAN is typically 0 to 15% below the measured edge of absorption, by our tests."], "caution": "The crystal's structure or ground state is in some doubt; see the notes after the results.", "structure": {"cell": {"a": 5.924, "b": 5.942, "c": 15.027, "alpha": 90.99, "beta": 89.56, "gamma": 119.13}, "sites": [["K", "1a", 0, 0, 0], ["K", "1a", 0.092, 0.0808, 0.4989], ["K", "1a", 0.4081, 0.7124, 0.1714], ["K", "1a", 0.6388, 0.3052, 0.8316], ["K", "1a", 0.7844, 0.4251, 0.3357], ["Na", "1a", 0.3369, 0.6683, 0.6787], ["Na", "1a", 0.705, 0.3585, 0.082], ["Na", "1a", 0.725, 0.3771, 0.5894], ["Mo", "1a", 0.0089, 1.0139, 0.7227], ["Mo", "1a", 0.0715, 0.0484, 0.2226], ["Mo", "1a", 0.3383, 0.6676, 0.9411], ["Mo", "1a", 0.4262, 0.7346, 0.4535], ["O", "1a", 0.0015, 0.5327, 0.9578], ["O", "1a", 0.0516, 0.1085, 0.8353], ["O", "1a", 0.1559, 0.5929, 0.5263], ["O", "1a", 0.3021, 0.225, 0.6675], ["O", "1a", 0.3169, 0.6342, 0.3435], ["O", "1a", 0.4117, 0.202, 0.2104], ["O", "1a", 0.4311, 0.7103, 0.8283], ["O", "1a", 0.4519, 0.4808, 0.9964], ["O", "1a", 0.4876, 0.973, -0.0041], ["O", "1a", 0.5732, 0.0733, 0.4673], ["O", "1a", 0.6389, 0.6221, 0.4865], ["O", "1a", 0.7585, 0.0526, 0.6735], ["O", "1a", 0.9464, 0.6915, 0.7081], ["O", "1a", 0.9367, 0.7466, 0.1657], ["O", "1a", 0.9529, 0.2314, 0.1678], ["O", "1a", 0.9652, 0.994, 0.3335]], "relaxed_in": "r²SCAN", "starting_structure": "a calculated one from the Materials Project"}, "values": {"host_band_gap_eV": 5.88, "stable_charges": [1, -1], "further_charges_may_be_stable": true, "transition_levels": [{"charges": "+1/-1", "above_valence_band_eV": 2.12, "below_conduction_band_eV": 3.76}], "formation_energy_with_fermi_level_at_valence_band_top_eV": {"+1": null, "0": 2.41, "-1": 4.22}, "formation_energy_with_fermi_level_in_mid_gap_eV": 1.28, "growth_for_these_energies": {"favours_the_defect": "most", "chemical_potentials_from_elements_at_0_K_eV": {"Nb": -8.1, "Mo": -6.61}, "in_equilibrium_with": ["the phases into which the crystal would decompose, in its place", "O₂ gas at 1000 K and 1 bar", "solid K₂MoO₄ from the Materials Project", "solid Na₂MoO₄ from the Materials Project", "solid KNbO₃ from the Materials Project", "solid Na₃NbO₄ from the Materials Project"]}, "capture_of_a_carrier": {"charge_before": 0, "captures": "electron", "zero_phonon_line_eV": 4.07, "relaxation_energy_eV": 1.62, "mean_phonon_energy_meV": 61, "huang_rhys_factor": null, "classical_barrier_to_nonradiative_capture_eV": 0.93, "emission_peak_if_radiative_eV": 2.45, "emission_width_at_300_K_eV": 0.81}}, "ground_state": {"method": "r²SCAN", "program": "our DFT code", "energy_above_hull_meV_per_atom": 6, "magnetic_order": "none"}, "notes_on_the_results": {"notes": ["Charges from +3 to −1 were calculated, in a supercell of 84 atoms whose images lie 10.2 Å apart. There, at one mean-value k-point, away from Γ, VASP relaxed 19 defect structures with PBEsol, and then, with r²SCAN, the best at each charge that the defect held. A relaxation stops, often at its first step in the second functional, once it is predicted to gain under 4 meV more in the first or 8 meV in the second, and that gain is counted. One that runs out of steps may have up to 50 meV left. The size correction (after Kumagai and Oba) uses a static permittivity of 6.0 to 8.2 by axis. Of three sites it is on the one that is lowest at a charge of −1, by 0.07 and 0.10 eV in PBEsol. Its other charges were started only there, and on another site its levels may differ. Of the four sites that Mo has, only three were calculated.", "Aligned by the mean electrostatic potential, HSE06's valence-band top lies 0.72 eV below r²SCAN's, and its conduction-band bottom 0.40 eV above r²SCAN's, whose gap is 4.77 eV with the supercell's settings. Unless it is said below, a deep level stays put while those edges move, so its depth changes by that edge's shift.", "The formation energies and levels are from single points in our DFT code with r²SCAN, at the same k-point, on the structures that VASP relaxed: the perfect cell's and the defect's at charges of +2, +1, 0 and −1. The elements' energies are our DFT code's too, as the chemical potentials are. The structures, the spins, the orbitals that decide which states count and the relaxation that follows a capture are VASP's. So are r²SCAN's own gap and band edges above, and the energy by which the perfect crystal traps a carrier, which therefore compares only roughly with the energies here.", "The level (+1/−1) takes more than one electron at once (negative U), and there the charge 0 lies 0.31 eV higher.", "At a charge of −1, it has 4 O at 1.86 to 1.88 Å, where Mo had 4 O at 1.75 to 1.78 Å. At a charge of +1, it has 5 O at 1.81 to 2.05 Å, where Mo had 4 O at 1.75 to 1.78 Å, and lies 0.8 Å off the site, and one O atom has moved 1.2 Å off its site, and two O have formed a bond of 1.51 Å. At a charge of +2, with one unpaired electron and 87% of the atoms' spin on two O, it has 5 O at 1.79 to 2.16 Å, where Mo had 4 O at 1.75 to 1.78 Å, and lies 0.9 Å off the site, and one O atom has moved 1.3 Å off its site, and two O have formed a bond of 1.36 Å.", "These energies put the crystal 6 meV per atom above its competing phases of other formulas, which is within the functional's error, so it is taken as level with them, which narrows the chemical potentials' range or fixes them.", "At a charge of 0 the defect can capture an electron from the conduction-band bottom, which frees 4.07 eV. The atoms then move, by 5.8 amu^½ Å in mass-weighted distance, and give 1.62 eV to phonons, so the emission peaks at 2.45 eV. Of that relaxation, 0.35 eV is the correction for the cell's size, mostly for the ions' polarisation beyond it. The motion and its forces are only those within the cell. By the forces that set off that motion, the phonons' mean energy is 61 meV, and so the Huang–Rhys factor is 26. That makes the band 0.74 eV wide at half its height in the cold, and 0.81 eV at 300 K. The two states' parabolas cross 0.93 eV up, which is the classical barrier to capture without light. Any error in HSE06's gap passes into these energies. This capture is at the level (0/−1), 1.81 eV above the valence-band top and 4.07 eV below the conduction-band bottom. That isn't among the levels above, since the state at a charge of 0 misses being stable by 0.31 eV where it comes nearest. In that state, with one unpaired electron and 82% of the atoms' spin on two O, it has 4 O at 1.85 to 2.00 Å, where Mo had 4 O at 1.75 to 1.78 Å. Stiff modes rule the phonons' mean energy, and far softer ones the atoms' motion, so that Huang–Rhys factor can't be trusted. This isn't the light of a transition within Nb's own d or f shells, which wasn't calculated. The electron is taken from its band's edge, though by this method it first traps itself in this crystal, by 1.06 eV, which would lower the zero-phonon line by as much. In our tests in GaN, this method's emission peaks were 0.15 to 0.9 eV too low.", "At a charge of +2 the last hole lies on the host, is repelled by the defect, and is bound by less than the valence-band top moves from r²SCAN to HSE06, so that charge isn't counted. Whether a charge more positive than +1 is stable isn't known, since that turns on an energy that this method can't give.", "O₂ is taken as no richer than at 1000 K and 1 bar, and all else is at 0 K. With the Fermi level near enough to the valence-band top, or less than 1.65 eV below the conduction-band bottom, its energy is below zero, so it would form until it had pushed the Fermi level back.", "With two or more holes, this defect may have a lower structure than the search found, since two O atoms can then bond, and not every pair was tried. So the values that this is likeliest to change aren't given, and the others are for the structures that were found.", "The remaining notes are on the crystal's structure and ground state.", "The crystal's relaxation moved far from the starting structure."]}, "run_times": {"this_property": ["Our DFT code, r²SCAN single point (28 atoms, 24 k-points): 16 s on 16 vCPUs (Intel Xeon).", "Our DFT code, HSE06 single point with band energies (28 atoms, 12 k-points, bands at 3 k-points): 3.5 min on 16 vCPUs (Intel Xeon).", "Our DFT code, r²SCAN single point with band energies (28 atoms, 50 k-points, bands at 4 k-points): 12 s on 16 vCPUs (AMD EPYC).", "Our DFT code, r²SCAN DFPT Γ-point phonons, permittivity and Born charges with their ground state (28 atoms, 24 k-points, further k-points of its own for the field's response): 89 s on 16 vCPUs (AMD EPYC).", "pydefect, finite-size charge corrections, 21 runs: 2 to 4 s each on 4 vCPUs, summing to 48 s.", "Our DFT code, r²SCAN single point, 5 runs (84 atoms, 1 k-point): from 72 s (charged cell) to 2.8 min (spin-polarised, charged cell) on 4 vCPUs (Intel Xeon), summing to 9.3 min.", "Its runs, timed or not, include those on the perfect crystal, and any on an element, but not those behind its hull of competing phases."]}}